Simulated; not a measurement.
{"formula": "KCa(CO3)2", "space_group": "C2/c", "property": "electric field gradients and quadrupole couplings", "method": {"name": "r²SCAN", "program": "dft", "known_error": "In our tests on 74 crystals, none a known magnet or with a U, 83 quadrupole couplings lay typically 10% from the measured ones, but small ones can be far off, and in four salts with nearly degenerate d orbitals Fe's Mössbauer splittings were mostly 1.6 to 3 times too large."}, "notes": ["The gradients are for atoms at rest. Vzz is the tensor's principal value of largest size. A coupling is the size of eQVzz/h, for the isotope's tabulated quadrupole moment Q (Stone, IAEA, INDC(NDS)-0833, 2021). A site's number counts its element's sites in the structure's order.", "The gradients are those of the magnetic state, whose order, uneven filling of the orbitals or slight distortion can give a site a gradient or an asymmetry that the structure's symmetry forbids. Where it makes a site's atoms differ, the largest is given. An NQR line leaves out the hyperfine field of that order, which would split it.", "The remaining notes are on the crystal's structure and ground state.", "r²SCAN can give a metal moments that are too large, or that the real one lacks, and can choose the wrong order."], "caution": "Some of these results are doubtful; see the notes after them.", "values": {"sites": {"K": {"Vzz_1e21_V_per_m2": -0.81, "asymmetry": 0.08, "Vzz_axis": "at 34° to its shortest bond (to O)", "isotope": "39K", "quadrupole_coupling_size_MHz": 1.18, "highest_NQR_line_MHz": 0.591}, "Ca": {"Vzz_1e21_V_per_m2": -1.58, "asymmetry": 0.01, "isotope": "43Ca", "quadrupole_coupling_size_MHz": 1.56, "highest_NQR_line_MHz": 0.334}, "C": {"Vzz_1e21_V_per_m2": 2.98, "asymmetry": 0.14}, "O1": {"Vzz_1e21_V_per_m2": 9.69, "asymmetry": 0.08, "isotope": "17O", "quadrupole_coupling_size_MHz": 6.0, "highest_NQR_line_MHz": 1.8}, "O2": {"Vzz_1e21_V_per_m2": 9.35, "asymmetry": 0.26, "isotope": "17O", "quadrupole_coupling_size_MHz": 5.79, "highest_NQR_line_MHz": 1.72}, "O3": {"Vzz_1e21_V_per_m2": 9.1, "asymmetry": 0.33, "isotope": "17O", "quadrupole_coupling_size_MHz": 5.63, "highest_NQR_line_MHz": 1.66}}}, "structure": {"cell": {"a": 8.456, "b": 9.924, "c": 6.955, "beta": 110.5}, "sites": [["K", "4e", 0, 0.1326, 0.25], ["Ca", "4e", 0, 0.5991, 0.25], ["C", "8f", 0.2347, 0.377, 0.2571], ["O", "8f", 0.0925, 0.3807, 0.1074], ["O", "8f", 0.178, 0.2303, 0.7057], ["O", "8f", 0.2189, 0.0192, 0.6297]], "relaxed_in": "r²SCAN", "starting_structure": "a calculated one from the Alexandria database"}, "ground_state": {"method": "r²SCAN", "program": "dft", "energy_above_hull_meV_per_atom": 61, "magnetic_order": "ferromagnetic", "kind_of_order_is_decided_in_this_method": false}, "notes_on_the_results": {"notes": ["At Ca, C, O1, O2 and O3, a coarser mesh of k-points may change the gradient by up to a quarter, or by 0.04 × 10²¹ V/m² where it is small.", "The remaining notes are on the crystal's structure and ground state.", "The magnetic order is undecided, since a rougher run with opposed spins, which are slight within the atomic spheres, ended near or below parallel spins and wasn't followed up.", "The crystal's carriers and moments are those of holes in its anions' p bands. A functional without exact exchange spreads such holes too far, and so can a hybrid on the same symmetric structure. A real crystal would probably trap them, on single anions or in bonds between two, and not be a magnetic metal."]}, "run_times": {"this_property": ["r²SCAN single point with electric field gradients, 2 runs (20 atoms, spin-polarised): 26 s (360 k-points) and 74 s (700 k-points) on 16 vCPUs (AMD EPYC)."]}}